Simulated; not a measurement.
{"material": "amorphous Ge₂₀Sb₇S₅₀Te₂₃", "nominal_atomic_percent": {"Ge": 20.0, "S": 50.0, "Sb": 7.0, "Te": 23.0}, "how_its_cells_were_made": "A learned potential (a NEP) cooled 6 melts of about 100 atoms (starting temperature 1200 K) at 0.7 K/ps, under 0.3 GPa, and another, PET-MAD, annealed them. VASP, in r²SCAN+rVV10 without spin, then relaxed each glass's atoms and volume at 0 K. The melts were cooled under a load, which was chosen to bring six trial glasses near their measured densities. So fast a quench leaves more disorder than a real glass has, and the composition may really crystallise or unmix.", "cell": "Number 4 of 6. One cell's values scatter about the glass's.", "atoms_in_the_cell": {"Ge": 20, "S": 51, "Sb": 8, "Te": 23}, "structure": {"method": "A learned potential's quench, last relaxed in r²SCAN+rVV10 by our DFT code.", "cubic_cell_side_angstrom": 14.601, "positions_angstrom": {"Ge": [[5.28, 12.01, 9.87], [11.31, 6.2, 0.17], [1.96, 3.76, 13.97], [10.8, 10.74, 11.27], [12.9, 2.59, 4.56], [2.22, 1.35, 8.63], [8.8, 8.53, 6.21], [5.27, 5.17, 13.29], [10.35, 7.03, 11.84], [11.8, 13.83, 12.31], [2.2, 13.09, 8.36], [8.87, 5.85, 8.42], [1.44, 3.23, 2.91], [13.73, 5.72, 13.05], [13.84, 11.91, 10.08], [14.51, 5.7, 5.06], [8.43, 11.12, 8.68], [8.07, 4.06, 11.2], [6.68, 8.2, 3.47], [10.03, 7.81, 2.95]], "S": [[9.45, 9.21, 12.04], [7.26, 9.67, 5.11], [11.6, 6.35, 2.35], [6.34, 9.55, 1.77], [12.79, 0.63, 13.73], [0.85, 2.52, 0.87], [7.93, 6.2, 10.49], [0.44, 1.98, 4.45], [9.24, 3.73, 7.84], [1.39, 2.58, 12.16], [10.16, 9.47, 1.51], [3.59, 2.78, 3.19], [1.28, 5.89, 13.63], [6.19, 14.05, 9.93], [9.71, 14.52, 1.21], [9.32, 6.36, 13.94], [7.56, 6.8, 6.93], [2.29, 14.34, 10.19], [10.67, 8.24, 5.06], [4.05, 3.82, 0.07], [7.06, 3.65, 13.15], [3.83, 11.6, 8.15], [14.01, 7.85, 4.78], [2.44, 0.08, 6.81], [11.72, 11.73, 13.06], [0.88, 5.38, 3.07], [4.94, 6.86, 3.78], [9.51, 12.27, 10.24], [3.76, 2.92, 8.89], [8.07, 12.53, 7.02], [3.61, 10.37, 14.47], [8.17, 6.61, 3.06], [10.99, 6.47, 8.65], [9.78, 0.17, 12.22], [4.4, 11.89, 11.86], [0.87, 11.6, 11.55], [5.76, 7.05, 14.13], [10.26, 3.68, 11.37], [9.77, 9.51, 7.97], [12.82, 13.89, 10.32], [0.1, 12.27, 8.0], [11.91, 2.4, 2.59], [12.5, 10.12, 9.92], [12.63, 7.62, 13.53], [12.56, 4.36, 14.34], [13.57, 5.41, 10.87], [11.04, 14.02, 4.52], [6.94, 2.8, 9.75], [6.55, 10.2, 9.45], [4.41, 4.96, 11.25], [12.59, 4.61, 5.48]], "Sb": [[5.15, 9.51, 12.72], [7.94, 0.07, 8.27], [4.88, 2.53, 11.11], [1.25, 4.4, 10.46], [10.51, 1.54, 14.13], [11.32, 4.05, 9.14], [9.83, 1.18, 3.31], [8.27, 11.05, 2.02]], "Te": [[2.5, 14.26, 2.11], [6.41, 14.3, 2.71], [0.09, 9.09, 1.33], [3.16, 8.41, 4.27], [3.22, 8.32, 10.9], [13.35, 13.01, 1.49], [7.82, 11.83, 13.96], [1.31, 5.33, 7.25], [5.44, 12.46, 4.52], [6.5, 3.61, 5.71], [0.94, 9.21, 11.99], [2.74, 12.09, 3.83], [6.46, 0.84, 6.0], [14.55, 2.56, 8.69], [14.14, 11.01, 3.23], [5.66, 13.39, 0.24], [13.55, 8.48, 7.05], [11.78, 0.92, 6.24], [3.17, 7.44, 7.02], [3.81, 3.64, 5.5], [1.38, 9.6, 7.56], [1.12, 13.04, 0.12], [2.79, 8.53, 1.17]]}}, "density": {"method": "The volume that VASP's r²SCAN+rVV10 gave after the learned potential's quench.", "known_error": "It was about 4% under the measured density in 32 chalcogenide glasses and films.", "g_per_cm3": 3.73}, "thermal_conductivity": {"method": "Calculated by the harmonic theory of Allen and Feldman, in r²SCAN+rVV10 without spin, by our plane-wave PAW DFT code. That relaxed the cell's atoms again at its volume, to 0.003 eV/Å, and found its force constants by perturbation theory, at 300 eV and Γ. They were interpolated to 4×4×4 wavevectors, with the long-ranged forces of the Born charges. A mode's diffusivity sums its couplings to the others by the heat flux, and we gave that sum's delta function a Gaussian's standard deviation of 0.48 meV, which is four spacings of the lower half of the modes. The modes have Bose–Einstein statistics, and the structure is frozen at every temperature. Anharmonicity, the long free paths of sound waves, any electrons' heat and a film's interfaces are left out.", "known_error": "It usually reads low, and it failed its check on changes. For about 35 chalcogenide glasses and films at room temperature, it gave a median of about 0.75 of the measured value, and 0.6 to 1.15 for eight in ten. Most bulk selenides read about 0.7, as did Ge₂Sb₂Te₅, the best-measured film, while one laboratory's films and two Te-rich glasses mostly read high. It followed the changes among bulk Ge–Ga–Se glasses, but among like tellurides it did worse than assuming none. Other temperatures are unchecked, and many such glasses soften or crystallise below 600 K.", "at_300_k_w_per_m_k": 0.152, "along_x_y_and_z_at_300_k_w_per_m_k": [0.169, 0.136, 0.151], "by_temperature_w_per_m_k": {"100 K": 0.128, "150 K": 0.14, "200 K": 0.146, "250 K": 0.15, "300 K": 0.152, "400 K": 0.154, "500 K": 0.155, "600 K": 0.156}}, "dielectric_response": {"method": "Perturbation theory in r²SCAN+rVV10 by our DFT code, on one shifted k-point, with the ions' part from the harmonic modes at Γ. One soft mode can dominate that part in a cell.", "known_error": "These weren't checked against measurements, and defect levels in a quenched cell's gap can inflate them. In 99 chalcogenide cells the electronic constant was a median 6% above that of a method in VASP, and the static one 9%. In this cell, the program warned that the k-points may be too few for this response.", "electronic_dielectric_constant": 6.61, "static_dielectric_constant": 11.1, "mean_born_charges_e": {"Ge": 2.81, "S": -1.56, "Sb": 2.65, "Te": 0.11}}, "run_times": ["r²SCAN+rVV10 relaxation, perturbation theory with a field and Allen–Feldman sums in our DFT code (102 atoms): 836 s on 16 vCPUs (AMD EPYC)."]}